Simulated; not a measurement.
{"formula": "Rh2As", "space_group": "Fm-3m", "property": "surface energy and work function", "of": {"face": "(1 0 0)", "termination": "half a plane of As, with 2 Rh at 1.42 Å beneath it as cut"}, "method": {"name": "r²SCAN on a slab", "program": "dft", "known_error": "In our r²SCAN tests, work functions were 0.2 eV too low on average and up to 0.7 (37 faces of 16 crystals), and five elements' mean surface energies within 21% of measurement; compounds' are untested."}, "notes": ["The surface stress is rough: in our test on one face of a metal, it went from 0.8 to 1.9 N/m with the mesh and the thickness.", "The cut leaves half of one plane on each side, and a face that ends in a whole plane can have very different values.", "The cut breaks 24.7 Rh–As (2.46 Å) and 12.3 Rh–Rh (2.85 Å) bonds per nm², for the two new faces together.", "The slab is bare and stoichiometric. A learned potential (PET-OMat) chose its cut and starting positions, from which r²SCAN relaxed it. A reconstruction may have been missed, and no other thickness was tried."], "values": {"surface_energy_J_per_m2": 1.77, "work_function_eV": 4.8, "tensile_surface_stress_averaged_over_directions_N_per_m": 1.0, "outer_atoms_move_out_from_slab_middle_A": {"As": -0.31}}, "structure": {"cell": {"a": 5.692}, "sites": [["Rh", "8c", 0.25, 0.25, 0.25], ["As", "4a", 0, 0, 0]], "relaxed_in": "r²SCAN", "starting_structure": "a calculated one from the Materials Project", "slab": {"atoms": 30, "thickness_A": 14.2, "surface_cell": {"a": 5.69, "b": 5.69, "gamma": 90.0}}}, "ground_state": {"method": "r²SCAN", "program": "dft", "energy_above_hull_meV_per_atom": 0, "magnetic_order": "none"}, "notes_on_the_results": {"notes": ["Another cut of this face gives 1.87 J/m², as the mean of its two sides."]}, "run_times": {"this_property": ["The learned potential PET-OMat, first guess at the structure, which DFT may not use (3 atoms): 10 s on 4 vCPUs (Intel Xeon).", "The learned potential PET-OMat, screening and relaxations of candidate slabs, 3 runs (at most 112 atoms): from 30 s (1 face) to 80 s (7 faces) on 16 vCPUs (AMD EPYC), summing to 2.4 min.", "r²SCAN relaxation in a fixed cell, 4 runs (cell with vacuum, 4 steps): from 8 s (15 atoms, 81 k-points) to 32 s (30 atoms, 49 k-points) on 16 vCPUs (AMD EPYC), summing to 97 s.", "r²SCAN single point, 4 runs: from 26 s (3 atoms, 3,920 k-points) to 50 s (3 atoms, 4,620 k-points) on 4 vCPUs (AMD EPYC), summing to 2.4 min.", "r²SCAN single point, 3 runs (cell with vacuum): from 27 s to 51 s (both of those: 30 atoms, 100 k-points) on 16 vCPUs (AMD EPYC), summing to 2.1 min.", "Together these used 1.8 vCPU-hours.", "These runs were for 4 cuts of its faces together."]}}